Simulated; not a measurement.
{"formula": "CaCuAg", "space_group": "P-6m2", "property": "electric field gradients and quadrupole couplings", "method": {"name": "r²SCAN", "program": "dft", "known_error": "In our tests on 74 crystals, 83 quadrupole couplings of various elements lay typically 10% from the measured ones, and within 25% four times in five, though small ones can be far off."}, "notes": ["The gradients are for atoms at rest. Vzz is the tensor's principal value of largest size. A coupling is the size of eQVzz/h, for the isotope's tabulated quadrupole moment Q (Stone, IAEA, INDC(NDS)-0833, 2021)."], "caution": "Some of these results are doubtful; see the notes after them.", "structure": {"cell": {"a": 4.441, "c": 3.76}, "sites": [["Ca", "1a", 0, 0, 0], ["Cu", "1d", "1/3", "2/3", 0.5], ["Ag", "1f", "2/3", "1/3", 0.5]], "relaxed_in": "r²SCAN", "starting_structure": "a calculated one from the Alexandria database"}, "values": {"sites": {"Ca": {"Vzz_1e21_V_per_m2": -0.8, "asymmetry": 0.0, "isotope": "43Ca", "quadrupole_coupling_size_MHz": 0.785, "highest_NQR_line_MHz": 0.168}, "Cu": {"Vzz_1e21_V_per_m2": 3.81, "asymmetry": 0.0, "Vzz_axis": "along c", "isotope": "63Cu", "quadrupole_coupling_size_MHz": 20.3, "highest_NQR_line_MHz": 10.1}, "Ag": {"Vzz_1e21_V_per_m2": 7.87, "asymmetry": 0.0}}}, "ground_state": {"method": "r²SCAN", "program": "dft", "energy_above_hull_meV_per_atom": 88, "magnetic_order": "none"}, "notes_on_the_results": {"notes": ["By Löwdin's projections, Cu's d orbitals hold 9.82 electrons, and dxy + dx²−y² − (dxz + dyz)/2 − dz² is −0.02, with z along the axis of Vzz. These counts move charge from anions to cations, so they compare only between sites with like neighbours, and to about 0.03 electron. A positive imbalance makes Vzz more positive, but uneven p orbitals, which aren't counted, often outweigh it.", "At Ca and Ag, a coarser mesh of k-points may change the gradient by up to a quarter, or by 0.04 × 10²¹ V/m² where it is small."]}, "run_times": {"this_property": ["r²SCAN single point with electric field gradients (3 atoms, 18,750 k-points): 18 s on 16 vCPUs (Intel Xeon).", "r²SCAN single point with electric field gradients (3 atoms, 7,942 k-points): 44 s on 4 vCPUs (Intel Xeon).", "r²SCAN single point (3 atoms, 4,050 k-points): 35 s on 4 vCPUs (Intel Xeon).", "Together these used 10 vCPU-minutes."]}}